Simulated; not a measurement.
{"formula": "CaO", "space_group": "Fm-3m", "property": "the electronic and static permittivities, Born charges and optical vibrations at Γ", "method": {"name": "the dielectric response, starting from the crystal as relaxed in LDA", "program": "our DFT code", "run_in": "LDA", "as_run": ["Our DFT code calculated the response to a field and the vibrations at Γ by perturbation theory in LDA, for the relaxed crystal."], "by_quantity": ["birefringence: LDA, of the electrons alone, at long wavelengths; in size", "refractive index: LDA, of the electrons alone, at long wavelengths"], "in_general": "Perturbation theory gives the electronic permittivity and, except in most magnets, the Born charges. Where it can't take the ground state's functional, another stands in. Harmonic vibrations give the ions' part. Against measurements, r²SCAN's electronic permittivity was typically 5% off (HSE06's 2%), at worst 31% high or 66% low, and the top frequency 3%. Across 120 crystals, r²SCAN's static permittivity was typically 4% off below 20, and 21% above. Our DFT code gives the electrons' response and force constants. A repeat uses VASP. Our own scripts take slopes where runs give only forces or Berry phases, impose symmetry and sum rules, find the modes, and apply Gonze and Lee's formulas."}, "notes": ["Our DFT code calculated the response to a field and the vibrations at Γ by perturbation theory in LDA, for the relaxed crystal."], "values": {"electronic_permittivity": 3.88, "static_permittivity": 14.9, "refractive_index": 1.97, "birefringence": 0, "lowest_optical_vibration_at_Γ_in_cm⁻¹": 291, "highest_vibration_at_Γ_without_the_longitudinal_shift_in_cm⁻¹": 291, "highest_vibration_at_Γ_with_the_longitudinal_shift_in_cm⁻¹": 569}, "structure": {"cell": {"a": 4.708}, "sites": [["Ca", "4a", 0, 0, 0], ["O", "4b", 0.5, 0.5, 0.5]], "relaxed_in": "LDA", "starting_structure": "a measured one from the Crystallography Open Database"}, "notes_on_the_results": {"notes": ["Electronic permittivity ε∞, with the ions held: 3.88. Well below the gap and above the vibrations, the mean gives a refractive index of 1.970.", "Born charges in e, as means over directions: Ca +2.37, O −2.37.", "Static permittivity, with the ions free and the cell held: 14.9. The ions' part comes from the vibration at 291 cm⁻¹, whose kinetic energy is 71% O and 29% Ca.", "Optical vibrations at Γ, without the longitudinal shift, in cm⁻¹: 291* (×3). Those marked * are infrared-active. With the field that a long polar wave brings, the highest frequency in any direction is 569 cm⁻¹."]}, "run_times": {"this_calculation": ["Our DFT code, LDA DFPT Γ-point phonons, permittivity and Born charges with their ground state (2 atoms, 7×7×7 k-mesh, 8×8×8 k-mesh for the field's response in a reduced basis): 4 s on 4 vCPUs (Intel Xeon)."]}}